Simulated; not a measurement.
{"material": "Hg₀.₀₆₂₅Zn₀.₇₅Cd₀.₁₈₇₅S₀.₇₅Te₀.₂₅/Ge on GaAs(110)", "family": "junctions between semiconductors of different families", "design": {"substrate": "GaAs", "face": "110", "first": "Hg0.0625Zn0.75Cd0.1875S0.75Te0.25", "second": "Ge"}, "junction": "Hg₀.₀₆₂₅Zn₀.₇₅Cd₀.₁₈₇₅S₀.₇₅Te₀.₂₅/Ge on GaAs(110)", "substrate": "GaAs", "face": "110", "method": "VASP. Each layer is strained to the substrate's lattice and relaxed in r²SCAN+rVV10. Its band edges are HSE06's, plus the shift that spin–orbit coupling gives the valence edge in r²SCAN. A superlattice of the two, relaxed in r²SCAN, lines them up. An alloy's conduction edge is the centre of its lowest unfolded valley. Its valence edge comes from the centre of its cell's three top levels, split again by the standard three-band formula, with its parents' calculated splitting under this strain and the cell's own strength of spin–orbit coupling.", "check_against_measurements": {"summary": "Against 14 measured junctions between families, the barrier for holes missed by 0.38 eV on average and by up to 0.75. Ten have germanium or its tin alloy as one side, six of them from one laboratory, and all ten steps came out too large in size. Only two join a III–V to a II–VI, and both came out about 0.2 eV too small. The other two, with silicon and copper chloride, came out 0.6 eV too small, and silicon-rich layers were left out of these rules after that was seen. Ten were measured on (001), where the offset depends on the interface's make-up, and all were calculated on (110). Barriers for electrons missed by 0.34 on average, their changes were no better than predicting none, and the gaps weren't scored.", "properties": {"barrier for holes": {"bar": "missed, with values 0.38 eV off on average against a bar of 0.34, though its error in a change is 0.17 where predicting no change has 0.49", "least_change_taken_as_resolved": "0.65 eV"}}, "failed": {"barrier for electrons": "an error in a change of 0.34 eV, against a bar of 0.17 and 0.33 for predicting no change"}}, "limits": "The atoms are at rest and the interfaces abrupt. Each layer is taken as coherent and uniform, whether or not it could be grown so. This method's gaps are mostly too small, by up to about 0.3 eV in cubic III–V compounds, 0.5 in cubic II–VI ones and 0.9 in ZnO, so it can close a narrow gap that is really open. Real interfaces between families mix and dope each other, which is left out. Against the centre of the top levels in cells of 256 atoms, in r²SCAN without spin–orbit coupling, an alloy's valence edge was mostly within 0.04 eV, but up to 0.12 too low in alloys of very unlike anions, whose highest, partly localised level lay up to 0.18 above it. The small cell also mixes the valleys, so the conduction edge can lie 0.3 eV above the cell's lowest level, and is then uncertain by about 0.1.", "definition": "A barrier is the step in energy that a carrier meets in passing from the first layer into the second, as the mean of the superlattice's two interfaces. For electrons it is the second layer's conduction edge less the first's, and for holes the first layer's valence edge less the second's.", "barriers_eV": {"HSE06": {"electrons": 0.053, "holes": -1.252}, "HSE06 with spin–orbit coupling": {"electrons": 0.053, "holes": -1.212}}, "alignment_as_calculated": "of type II, with electrons in the first layer and holes in the second, whose edges lie 0.66 eV apart, though its smaller barrier is near enough to zero for the method's error to change the type", "first_layer": {"material": "Hg0.0625Zn0.75Cd0.1875S0.75Te0.25", "cell": "one special quasirandom structure of 32 atoms", "unstrained_a_by_Vegards_law_A": 5.672, "mean_strain_in_plane_percent": -0.37, "strain_along_growth_axis_percent": -0.08, "mean_tensile_stress_in_plane_GPa": -0.6, "mean_bond_lengths_A": {"Cd–S": 2.525, "Cd–Te": 2.735, "Hg–S": 2.57, "Hg–Te": 2.719, "Zn–S": 2.358, "Zn–Te": 2.586}, "band_gap_eV": {"HSE06": 2.006, "HSE06 with spin–orbit coupling": 1.871}, "HSE06_valleys_above_conduction_edge_eV": {"Γ": [0.0], "L": [1.34, 1.3, 1.4, 1.36], "X": [1.54, 1.53, 1.39], "Δ": [1.64, 1.64, 1.51]}, "splitting_of_top_two_valence_bands_from_its_parents_under_this_strain_eV": 0.023, "small_cells_own_highest_level_above_the_valence_edge_eV": 0.214, "structure_before_relaxing": {"cell_A": [[7.992, 0.0, 0.0], [0.0, 11.302, 0.0], [0.0, 0.0, 8.039]], "symbols": ["Hg", "Te", "Zn", "S", "Cd", "S", "Zn", "S", "Zn", "Te", "Zn", "S", "Cd", "S", "Zn", "S", "Zn", "Te", "Zn", "S", "Zn", "S", "Zn", "Te", "Zn", "S", "Zn", "S", "Zn", "S", "Cd", "S"], "positions_A": [[0.0, 0.0, 1.005], [0.0, 1.413, 3.015], [1.998, 2.826, 3.015], [1.998, 4.238, 1.005], [0.0, 0.0, 5.025], [0.0, 1.413, 7.034], [1.998, 2.826, 7.034], [1.998, 4.238, 5.025], [0.0, 5.651, 1.005], [0.0, 7.064, 3.015], [1.998, 8.476, 3.015], [1.998, 9.889, 1.005], [0.0, 5.651, 5.025], [0.0, 7.064, 7.034], [1.998, 8.476, 7.034], [1.998, 9.889, 5.025], [3.996, 0.0, 1.005], [3.996, 1.413, 3.015], [5.994, 2.826, 3.015], [5.994, 4.238, 1.005], [3.996, 0.0, 5.025], [3.996, 1.413, 7.034], [5.994, 2.826, 7.034], [5.994, 4.238, 5.025], [3.996, 5.651, 1.005], [3.996, 7.064, 3.015], [5.994, 8.476, 3.015], [5.994, 9.889, 1.005], [3.996, 5.651, 5.025], [3.996, 7.064, 7.034], [5.994, 8.476, 7.034], [5.994, 9.889, 5.025]]}, "structure_after_relaxing": {"cell_A": [[7.992, 0.0, 0.0], [0.0, 11.302, 0.0], [0.0, 0.0, 8.015]], "symbols": ["Hg", "Te", "Zn", "S", "Cd", "S", "Zn", "S", "Zn", "Te", "Zn", "S", "Cd", "S", "Zn", "S", "Zn", "Te", "Zn", "S", "Zn", "S", "Zn", "Te", "Zn", "S", "Zn", "S", "Zn", "S", "Cd", "S"], "positions_A": [[0.052, -0.178, 0.977], [0.012, 1.603, 3.031], [2.077, 3.119, 2.962], [2.035, 4.283, 0.926], [0.008, -0.132, 5.169], [0.033, 1.576, 7.06], [2.057, 2.816, 7.028], [2.176, 4.165, 5.059], [0.031, 5.55, 0.882], [-0.015, 7.222, 2.888], [2.189, 8.588, 2.997], [2.182, 9.75, 0.937], [0.196, 5.674, 5.13], [0.147, 7.114, 7.165], [2.071, 8.418, 7.049], [2.135, 9.754, 5.087], [3.968, -0.087, 0.83], [3.955, 1.357, 2.969], [5.9, 3.032, 2.778], [5.952, 4.338, 0.878], [3.969, -0.06, 5.178], [3.976, 1.372, 7.042], [5.955, 2.697, 7.157], [5.883, 4.23, 5.06], [3.958, 5.666, 0.986], [3.951, 7.037, 2.979], [5.742, 8.577, 2.998], [5.824, 9.837, 1.024], [3.849, 5.792, 5.005], [3.85, 6.945, 7.031], [5.947, 8.33, 7.006], [5.834, 9.842, 4.975]]}}, "second_layer": {"material": "Ge", "cell": "four atoms", "unstrained_a_by_Vegards_law_A": 5.65, "mean_strain_in_plane_percent": 0.02, "strain_along_growth_axis_percent": 0.04, "mean_tensile_stress_in_plane_GPa": -0.0, "mean_bond_lengths_A": {"Ge–Ge": 2.447}, "band_gap_eV": {"HSE06": 0.806, "HSE06 with spin–orbit coupling": 0.711}, "HSE06_valleys_above_conduction_edge_eV": {"L": [0.0, 0.0, -0.0, -0.0], "Γ": [0.08], "Δ": [0.24, 0.24, 0.24], "X": [0.44, 0.44, 0.44]}, "r2SCAN_splitting_of_top_two_valence_bands_eV": 0.002, "structure_before_relaxing": {"cell_A": [[3.996, 0.0, 0.0], [0.0, 5.651, 0.0], [0.0, 0.0, 3.995]], "symbols": ["Ge", "Ge", "Ge", "Ge"], "positions_A": [[0.0, 0.0, 0.999], [0.0, 1.413, 2.996], [1.998, 2.826, 2.996], [1.998, 4.238, 0.999]]}, "structure_after_relaxing": {"cell_A": [[3.996, 0.0, 0.0], [0.0, 5.651, 0.0], [0.0, 0.0, 3.997]], "symbols": ["Ge", "Ge", "Ge", "Ge"], "positions_A": [[0.0, 0.0, 0.999], [-0.0, 1.413, 2.998], [1.998, 2.826, 2.998], [1.998, 4.238, 0.999]]}}, "superlattice_before_relaxing": {"cell_A": [[7.992, 0.0, 0.0], [0.0, 11.302, 0.0], [0.0, 0.0, 32.018]], "symbols": ["Hg", "Te", "Zn", "S", "Cd", "S", "Zn", "S", "Zn", "Te", "Zn", "S", "Cd", "S", "Zn", "S", "Zn", "Te", "Zn", "S", "Zn", "S", "Zn", "Te", "Zn", "S", "Zn", "S", "Zn", "S", "Cd", "S", "Hg", "Te", "Zn", "S", "Cd", "S", "Zn", "S", "Zn", "Te", "Zn", "S", "Cd", "S", "Zn", "S", "Zn", "Te", "Zn", "S", "Zn", "S", "Zn", "Te", "Zn", "S", "Zn", "S", "Zn", "S", "Cd", "S", "Ge", "Ge", "Ge", "Ge", "Ge", "Ge", "Ge", "Ge", "Ge", "Ge", "Ge", "Ge", "Ge", "Ge", "Ge", "Ge", "Ge", "Ge", "Ge", "Ge", "Ge", "Ge", "Ge", "Ge", "Ge", "Ge", "Ge", "Ge", "Ge", "Ge", "Ge", "Ge", "Ge", "Ge", "Ge", "Ge", "Ge", "Ge", "Ge", "Ge", "Ge", "Ge", "Ge", "Ge", "Ge", "Ge", "Ge", "Ge", "Ge", "Ge", "Ge", "Ge", "Ge", "Ge", "Ge", "Ge", "Ge", "Ge", "Ge", "Ge", "Ge", "Ge", "Ge", "Ge"], "positions_A": [[0.052, 11.124, 0.977], [0.012, 1.603, 3.031], [2.077, 3.119, 2.962], [2.035, 4.283, 0.926], [0.008, 11.17, 5.169], [0.033, 1.576, 7.06], [2.057, 2.816, 7.028], [2.176, 4.165, 5.059], [0.031, 5.55, 0.882], [7.977, 7.222, 2.888], [2.189, 8.588, 2.997], [2.182, 9.75, 0.937], [0.196, 5.674, 5.13], [0.147, 7.114, 7.165], [2.071, 8.418, 7.049], [2.135, 9.754, 5.087], [3.968, 11.215, 0.83], [3.955, 1.357, 2.969], [5.9, 3.032, 2.778], [5.952, 4.338, 0.878], [3.969, 11.242, 5.178], [3.976, 1.372, 7.042], [5.955, 2.697, 7.157], [5.883, 4.23, 5.06], [3.958, 5.666, 0.986], [3.951, 7.037, 2.979], [5.742, 8.577, 2.998], [5.824, 9.837, 1.024], [3.849, 5.792, 5.005], [3.85, 6.945, 7.031], [5.947, 8.33, 7.006], [5.834, 9.842, 4.975], [0.052, 11.124, 8.993], [0.012, 1.603, 11.046], [2.077, 3.119, 10.977], [2.035, 4.283, 8.942], [0.008, 11.17, 13.184], [0.033, 1.576, 15.075], [2.057, 2.816, 15.044], [2.176, 4.165, 13.075], [0.031, 5.55, 8.897], [7.977, 7.222, 10.904], [2.189, 8.588, 11.012], [2.182, 9.75, 8.953], [0.196, 5.674, 13.145], [0.147, 7.114, 15.18], [2.071, 8.418, 15.064], [2.135, 9.754, 13.102], [3.968, 11.215, 8.846], [3.955, 1.357, 10.984], [5.9, 3.032, 10.793], [5.952, 4.338, 8.893], [3.969, 11.242, 13.193], [3.976, 1.372, 15.057], [5.955, 2.697, 15.172], [5.883, 4.23, 13.076], [3.958, 5.666, 9.001], [3.951, 7.037, 10.995], [5.742, 8.577, 11.013], [5.824, 9.837, 9.039], [3.849, 5.792, 13.02], [3.85, 6.945, 15.046], [5.947, 8.33, 15.021], [5.834, 9.842, 12.991], [0.0, 0.0, 17.03], [0.0, 1.413, 19.028], [1.998, 2.826, 19.028], [1.998, 4.238, 17.03], [0.0, 0.0, 21.027], [0.0, 1.413, 23.025], [1.998, 2.826, 23.025], [1.998, 4.238, 21.027], [0.0, 0.0, 25.023], [0.0, 1.413, 27.022], [1.998, 2.826, 27.022], [1.998, 4.238, 25.023], [0.0, 0.0, 29.02], [0.0, 1.413, 31.019], [1.998, 2.826, 31.019], [1.998, 4.238, 29.02], [0.0, 5.651, 17.03], [0.0, 7.064, 19.028], [1.998, 8.477, 19.028], [1.998, 9.889, 17.03], [0.0, 5.651, 21.027], [0.0, 7.064, 23.025], [1.998, 8.477, 23.025], [1.998, 9.889, 21.027], [0.0, 5.651, 25.023], [0.0, 7.064, 27.022], [1.998, 8.477, 27.022], [1.998, 9.889, 25.023], [0.0, 5.651, 29.02], [0.0, 7.064, 31.019], [1.998, 8.477, 31.019], [1.998, 9.889, 29.02], [3.996, 0.0, 17.03], [3.996, 1.413, 19.028], [5.994, 2.826, 19.028], [5.994, 4.238, 17.03], [3.996, 0.0, 21.027], [3.996, 1.413, 23.025], [5.994, 2.826, 23.025], [5.994, 4.238, 21.027], [3.996, 0.0, 25.023], [3.996, 1.413, 27.022], [5.994, 2.826, 27.022], [5.994, 4.238, 25.023], [3.996, 0.0, 29.02], [3.996, 1.413, 31.019], [5.994, 2.826, 31.019], [5.994, 4.238, 29.02], [3.996, 5.651, 17.03], [3.996, 7.064, 19.028], [5.994, 8.477, 19.028], [5.994, 9.889, 17.03], [3.996, 5.651, 21.027], [3.996, 7.064, 23.025], [5.994, 8.477, 23.025], [5.994, 9.889, 21.027], [3.996, 5.651, 25.023], [3.996, 7.064, 27.022], [5.994, 8.477, 27.022], [5.994, 9.889, 25.023], [3.996, 5.651, 29.02], [3.996, 7.064, 31.019], [5.994, 8.477, 31.019], [5.994, 9.889, 29.02]]}, "superlattice_after_relaxing": {"cell_A": [[7.992, 0.0, 0.0], [0.0, 11.302, 0.0], [0.0, 0.0, 32.018]], "symbols": ["Hg", "Te", "Zn", "S", "Cd", "S", "Zn", "S", "Zn", "Te", "Zn", "S", "Cd", "S", "Zn", "S", "Zn", "Te", "Zn", "S", "Zn", "S", "Zn", "Te", "Zn", "S", "Zn", "S", "Zn", "S", "Cd", "S", "Hg", "Te", "Zn", "S", "Cd", "S", "Zn", "S", "Zn", "Te", "Zn", "S", "Cd", "S", "Zn", "S", "Zn", "Te", "Zn", "S", "Zn", "S", "Zn", "Te", "Zn", "S", "Zn", "S", "Zn", "S", "Cd", "S", "Ge", "Ge", "Ge", "Ge", "Ge", "Ge", "Ge", "Ge", "Ge", "Ge", "Ge", "Ge", "Ge", "Ge", "Ge", "Ge", "Ge", "Ge", "Ge", "Ge", "Ge", "Ge", "Ge", "Ge", "Ge", "Ge", "Ge", "Ge", "Ge", "Ge", "Ge", "Ge", "Ge", "Ge", "Ge", "Ge", "Ge", "Ge", "Ge", "Ge", "Ge", "Ge", "Ge", "Ge", "Ge", "Ge", "Ge", "Ge", "Ge", "Ge", "Ge", "Ge", "Ge", "Ge", "Ge", "Ge", "Ge", "Ge", "Ge", "Ge", "Ge", "Ge", "Ge", "Ge"], "positions_A": [[0.017, 11.199, 0.656], [0.035, 1.363, 3.026], [2.073, 2.898, 3.005], [2.027, 4.205, 1.008], [0.019, 10.998, 5.202], [0.041, 1.388, 7.103], [2.065, 2.62, 7.045], [2.182, 3.973, 5.084], [0.015, 5.498, 0.825], [7.987, 7.047, 2.93], [2.186, 8.413, 3.032], [2.134, 9.648, 0.986], [0.197, 5.472, 5.158], [0.153, 6.931, 7.181], [2.076, 8.236, 7.054], [2.141, 9.582, 5.115], [3.988, 11.074, 0.797], [3.96, 1.142, 3.005], [5.926, 2.776, 2.778], [5.957, 4.213, 0.933], [3.976, 11.06, 5.221], [3.988, 1.19, 7.077], [5.968, 2.514, 7.146], [5.886, 4.032, 5.04], [3.97, 5.66, 1.002], [3.943, 6.876, 3.076], [5.752, 8.368, 2.999], [5.853, 9.649, 0.99], [3.855, 5.596, 5.06], [3.865, 6.771, 7.059], [5.961, 8.161, 6.978], [5.845, 9.672, 4.954], [0.055, 10.969, 9.065], [0.015, 1.437, 11.128], [2.08, 2.953, 10.954], [2.037, 4.099, 8.93], [0.004, 10.924, 13.212], [0.03, 1.325, 15.15], [2.054, 2.725, 15.046], [2.17, 4.01, 13.031], [0.033, 5.366, 8.904], [7.984, 7.012, 10.929], [2.193, 8.384, 10.954], [2.181, 9.583, 8.945], [0.186, 5.507, 13.213], [0.131, 7.032, 15.214], [2.061, 8.437, 15.103], [2.144, 9.561, 13.014], [3.978, 11.037, 8.881], [3.963, 1.199, 11.011], [5.91, 2.869, 10.783], [5.962, 4.151, 8.878], [3.973, 11.026, 13.186], [3.978, 1.214, 15.059], [5.963, 2.572, 15.212], [5.884, 4.052, 13.073], [3.965, 5.471, 9.0], [3.956, 6.838, 10.979], [5.749, 8.364, 10.946], [5.84, 9.661, 9.014], [3.852, 5.621, 13.016], [3.851, 6.892, 15.019], [5.932, 8.394, 15.098], [5.828, 9.646, 12.89], [0.039, 0.106, 17.144], [0.004, 1.636, 19.044], [1.999, 3.04, 19.051], [2.0, 4.247, 16.931], [-0.004, 0.174, 21.004], [-0.003, 1.603, 22.988], [1.997, 3.018, 23.032], [1.998, 4.445, 21.043], [-0.004, 0.182, 24.967], [-0.007, 1.588, 26.946], [1.989, 2.998, 27.039], [1.993, 4.427, 25.041], [-0.005, 0.2, 28.938], [-0.012, 1.628, 30.899], [2.049, 2.94, 30.992], [1.996, 4.442, 29.032], [0.022, 5.678, 17.111], [-0.0, 7.237, 19.013], [1.995, 8.658, 19.015], [2.008, 9.969, 16.957], [-0.005, 5.846, 21.024], [-0.004, 7.26, 23.013], [1.996, 8.667, 23.034], [1.997, 10.062, 21.023], [-0.006, 5.84, 24.999], [-0.007, 7.255, 26.986], [1.987, 8.674, 27.052], [1.993, 10.077, 25.035], [-0.007, 5.854, 28.976], [-0.007, 7.095, 31.061], [2.009, 8.482, 30.972], [1.995, 10.083, 29.077], [3.977, 0.091, 17.138], [3.998, 1.644, 19.03], [5.998, 3.056, 19.049], [5.997, 4.272, 16.931], [3.998, 0.174, 20.996], [3.99, 1.596, 22.996], [5.986, 3.012, 23.038], [5.992, 4.434, 21.055], [3.988, 0.187, 24.993], [3.988, 1.589, 26.987], [5.987, 2.997, 27.025], [5.985, 4.428, 25.036], [3.987, 0.211, 28.998], [3.992, 1.452, 31.099], [5.926, 2.946, 30.953], [5.982, 4.443, 29.006], [3.979, 5.671, 17.052], [4.0, 7.25, 18.964], [6.0, 8.669, 19.032], [6.005, 10.053, 17.029], [3.999, 5.848, 20.99], [3.991, 7.254, 22.999], [5.987, 8.664, 23.054], [5.992, 10.055, 21.047], [3.988, 5.846, 25.003], [3.988, 7.265, 26.999], [5.99, 8.675, 27.059], [5.986, 10.08, 25.047], [3.989, 5.846, 28.982], [3.993, 7.077, 31.076], [5.971, 8.492, 30.979], [5.983, 10.086, 29.081]]}, "run_times": ["r²SCAN+rVV10 relaxation of a strained layer in VASP, 2 runs (4 to 32 atoms): 121 to 3,177 s each on 16 vCPUs (AMD EPYC, Intel Xeon).", "r²SCAN and HSE06 levels of a strained layer in VASP, 2 runs (4 to 32 atoms): 413 to 2,357 s each on 16 vCPUs (AMD EPYC).", "r²SCAN levels of a strained layer, without and with spin–orbit coupling, in VASP, 2 runs (4 to 32 atoms): 45 to 702 s each on 16 vCPUs (AMD EPYC).", "r²SCAN relaxation of the superlattice in VASP (128 atoms): 4,208 s on 60 vCPUs (AMD EPYC)."]}